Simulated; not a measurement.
{"material": "amorphous SiO₂/largely crystalline HfO₂ with an oxide layer of 75% B and 25% Ag", "family": "dipole layers between amorphous silica and largely crystalline hafnia", "design": {"dopant": "Ag", "codopant": "B", "share": 75}, "added_cations_1e14_per_cm2": {"Ag": 1.81, "B": 5.44}, "method": "Learned potentials made this structure. NEP89 quenched the two films, and PET-MAD relaxed them, and then, with every mass set to 25 u, melted the middle of the stack at 5000 K, held it at 3200 K for 4.5 ps, cooled it to 1400 K in 9 ps and then to 100 K, and relaxed it. r²SCAN at 500 eV (PAW, Γ point, dipole correction) then relaxed it for up to 12 steps, towards 0.12 eV/Å. Atoms tagged 0 stayed where the potentials put them, and those tagged 2 moved as one body. The undoped stacks' and crystalline oxides' values were calculated beforehand in the DFT code, with the same PAW files. A threshold shift is the vacuum step of a blank, which is the same stack with a layer of HfO₂, less this stack's.", "check_against_measurements": "This method missed its check: for six elements, differences between mean shifts were 0.32 V off, where 0.25 was allowed and predicting no change gives 0.44. That supports a large change's direction, and not its size. The other quantities are unchecked. No measured shift was compared for Ag. No measured shift was compared for B.", "limits": "There is no silicon channel, gate metal or fixed charge, and the layer was put at the interface by hand. The potentials have no explicit long-range electrostatics. PET-MAD's energies favour large dipoles more than r²SCAN's do, so it probably exaggerates differences between layers. The slab's free faces can set its gap. The melt's height is fixed by an assumed volume for each oxide, which the added thickness mostly repeats.", "note": "This is one small glass. Its step scatters from glass to glass by 0.6 to 1.2 V, depending on the layer, so only the mean of many is a prediction. A state's shares are as the DFT code divides it among the atoms, and another division would give other shares.", "zero_of_the_shifts": "The blank only adds HfO₂ to HfO₂, which should shift nothing, yet its vacuum step lies 0.26 ± 0.05 V from that of the stack with no layer, for an unknown cause. So the zero of these shifts is unsure by about that much, and those from the blank were mostly more negative than the measured ones.", "threshold_shift_of_all_cells_V": {"mean": -0.613, "standard_error": 0.095, "cells": 127, "mean_from_the_stack_with_no_layer": -0.352}, "r2SCAN": {"vacuum_step_hafnia_less_silica_eV": -0.421, "slab_gap_eV": 3.274, "highest_filled_state_shares": {"Si": 0.01, "O": 0.38, "Hf": 0.02, "Ag": 0.59, "B": 0.0}, "lowest_empty_state_shares": {"Si": 0.17, "O": 0.59, "Hf": 0.02, "Ag": 0.2, "B": 0.02}, "threshold_shift_V": -1.374, "largest_force_left_eV_per_angstrom": 0.081, "dopants": {"Ag": {"effective_coordination_number": 3.49, "oxygen_bond_angstrom": 2.407, "share_of_its_oxygens_on_Si": 0.33, "share_of_its_oxygens_on_Hf": 0.67}, "B": {"effective_coordination_number": 2.91, "oxygen_bond_angstrom": 1.367, "share_of_its_oxygens_on_Si": 0.44, "share_of_its_oxygens_on_Hf": 0.56}}, "Si_O_Si_bridges": 43, "oxygens_on_one_Si": 9, "O_O_bonds": 0}, "structure_from_the_learned_potentials": {"cell_angstrom": [10.5, 10.5, 28.0], "elements": "Si O O Si O O Si O O O O O O O O O O O Si Si O Si O O O O Si Si O O Si O O Si Si O Si O Si Si O O O O Si Si O O O O O O O Si Si O O O Si Si Si O O Si O O O Si O O O Si O O O O Hf O O O O Hf O O O O Hf O O O O O O Hf O Hf O O Hf O O O O Hf Hf Hf Hf Hf O Hf Hf Hf Hf O Hf Hf Hf O Hf O O O O Hf O Hf O O O O O O O O O O Hf O O Hf O Hf O O Ag O B O Ag O B O O O B B O O O B B O", "tags": "001001101000110110010000100110111011001001111000011011011100100101110101111211211112112222121222212212221121211121221122111221112212122211222112111111111111111111", "positions_angstrom": [[9.808, 4.388, 5.808], [6.827, 3.411, 7.601], [8.399, 6.354, 14.221], [0.954, 9.727, 6.255], [6.502, 7.398, 5.259], [4.846, 6.748, 9.705], [2.981, 4.503, 8.97], [2.878, 5.903, 8.164], [8.642, 7.5, 9.598], [0.759, 0.532, 5.269], [5.803, 4.938, 5.811], [9.678, 7.114, 7.263], [5.116, 5.792, 12.084], [5.072, 1.41, 13.968], [9.866, 4.404, 7.422], [3.001, 8.36, 8.933], [9.702, 1.832, 11.938], [4.779, 7.23, 7.096], [6.358, 0.833, 6.243], [9.994, 1.729, 10.349], [8.28, 4.0, 5.413], [10.03, 7.358, 5.7], [0.396, 3.266, 5.315], [7.738, 0.859, 7.142], [6.207, 4.27, 10.084], [0.888, 8.255, 5.574], [6.811, 3.658, 6.005], [9.994, 6.992, 10.383], [2.219, 9.995, 10.83], [4.859, 0.7, 6.959], [0.026, 4.253, 8.874], [2.979, 7.436, 11.438], [5.966, 3.388, 12.562], [3.263, 0.778, 7.393], [5.807, 3.289, 8.875], [1.078, 1.404, 10.034], [3.914, 7.117, 8.439], [10.159, 9.804, 7.277], [4.796, 0.876, 10.384], [6.037, 6.415, 6.454], [4.265, 3.652, 8.42], [9.808, 4.357, 13.02], [5.79, 1.743, 9.43], [1.575, 3.764, 8.746], [4.014, 6.234, 11.016], [0.844, 1.93, 6.12], [7.196, 6.24, 7.613], [6.655, 10.052, 5.262], [10.175, 5.834, 5.133], [4.114, 1.876, 11.477], [10.495, 5.631, 9.693], [2.39, 1.992, 6.683], [0.676, 8.077, 10.216], [4.628, 2.538, 12.892], [7.415, 8.677, 5.656], [9.754, 6.796, 11.97], [9.694, 3.194, 9.753], [3.256, 0.836, 9.125], [9.21, 0.554, 7.789], [8.287, 7.394, 8.031], [10.119, 2.772, 13.243], [6.299, 2.237, 5.398], [8.869, 8.301, 5.012], [2.235, 8.435, 10.368], [10.222, 1.77, 7.32], [7.678, 5.304, 11.917], [5.042, 9.958, 10.94], [6.25, 4.682, 11.656], [7.6, 8.695, 7.298], [9.157, 0.648, 9.431], [2.43, 9.941, 6.923], [8.922, 5.699, 12.855], [6.132, 5.295, 19.324], [9.502, 7.697, 18.473], [6.327, 7.767, 18.506], [6.249, 8.933, 22.977], [6.084, 3.883, 17.396], [4.4, 7.752, 16.666], [2.751, 8.935, 22.979], [9.82, 10.48, 19.275], [9.728, 5.312, 19.373], [9.912, 9.295, 17.022], [1.231, 2.973, 17.927], [4.495, 6.53, 20.974], [2.77, 5.402, 19.116], [2.765, 0.549, 19.353], [4.494, 2.532, 22.551], [9.747, 6.494, 22.936], [0.997, 9.254, 21.166], [2.747, 3.681, 22.988], [0.759, 5.335, 17.311], [6.245, 1.239, 22.922], [4.49, 10.276, 17.469], [2.748, 10.37, 21.445], [0.99, 1.284, 20.966], [6.249, 10.37, 21.449], [4.493, 1.279, 20.965], [9.592, 0.241, 15.608], [9.749, 10.374, 21.452], [9.749, 8.937, 22.983], [7.952, 4.912, 17.442], [4.498, 9.252, 21.16], [7.998, 1.283, 20.969], [4.499, 7.786, 22.555], [0.902, 1.27, 18.887], [8.079, 1.105, 18.802], [0.995, 2.532, 22.556], [2.6, 4.29, 17.13], [6.242, 3.681, 22.978], [1.003, 6.787, 18.713], [7.925, 6.487, 18.844], [9.816, 3.907, 17.86], [8.0, 7.786, 22.556], [9.6, 2.536, 19.271], [6.246, 5.121, 21.454], [2.746, 5.121, 21.461], [4.504, 6.784, 18.883], [4.122, 3.018, 17.888], [0.998, 7.788, 22.56], [9.745, 1.242, 22.926], [9.568, 7.991, 15.47], [2.798, 9.336, 15.043], [4.686, 5.487, 17.101], [9.747, 5.124, 21.462], [8.001, 6.532, 20.973], [2.747, 9.292, 16.944], [1.12, 0.041, 17.305], [6.529, 2.458, 18.642], [7.998, 4.006, 21.168], [8.002, 9.255, 21.163], [2.878, 7.958, 18.866], [2.748, 6.493, 22.932], [8.92, 2.13, 16.914], [2.743, 1.239, 22.916], [0.997, 4.008, 21.174], [6.251, 6.49, 22.926], [6.274, 9.202, 16.834], [9.32, 2.377, 14.582], [4.493, 4.003, 21.163], [7.996, 2.535, 22.555], [9.745, 3.683, 22.988], [4.641, 1.254, 18.838], [7.207, 7.847, 15.684], [0.993, 6.535, 20.978], [3.946, 9.68, 13.204], [2.168, 3.368, 15.436], [8.385, 7.425, 15.119], [6.272, 0.316, 15.638], [1.327, 7.512, 14.731], [2.913, 6.021, 15.743], [4.02, 6.485, 16.3], [3.438, 3.44, 13.46], [5.995, 2.713, 15.79], [3.178, 4.908, 10.543], [5.807, 1.488, 15.168], [2.113, 0.582, 10.033], [7.985, 9.927, 17.571], [1.104, 8.04, 17.14], [1.226, 2.644, 13.362], [9.274, 1.524, 15.683], [2.258, 3.154, 14.12], [6.275, 0.118, 19.395]]}, "structure_after_r2SCAN": {"cell_angstrom": [10.5, 10.5, 28.0], "elements": "Si O O Si O O Si O O O O O O O O O O O Si Si O Si O O O O Si Si O O Si O O Si Si O Si O Si Si O O O O Si Si O O O O O O O Si Si O O O Si Si Si O O Si O O O Si O O O Si O O O O Hf O O O O Hf O O O O Hf O O O O O O Hf O Hf O O Hf O O O O Hf Hf Hf Hf Hf O Hf Hf Hf Hf O Hf Hf Hf O Hf O O O O Hf O Hf O O O O O O O O O O Hf O O Hf O Hf O O Ag O B O Ag O B O O O B B O O O B B O", "tags": "001001101000110110010000100110111011001001111000011011011100100101110101111211211112112222121222212212221121211121221122111221112212122211222112111111111111111111", "positions_angstrom": [[9.808, 4.388, 5.808], [6.827, 3.411, 7.601], [8.454, 5.988, 14.12], [0.954, 9.727, 6.255], [6.502, 7.398, 5.259], [4.86, 6.716, 9.684], [2.987, 4.501, 8.97], [2.878, 5.903, 8.164], [8.675, 7.493, 9.593], [0.759, 0.532, 5.269], [5.803, 4.938, 5.811], [9.678, 7.114, 7.263], [5.203, 5.73, 12.046], [5.379, 1.144, 13.726], [9.866, 4.404, 7.422], [3.012, 8.358, 8.942], [9.787, 1.66, 11.854], [4.779, 7.23, 7.096], [6.358, 0.833, 6.243], [10.039, 1.654, 10.275], [8.28, 4.0, 5.413], [10.03, 7.358, 5.7], [0.396, 3.266, 5.315], [7.738, 0.859, 7.142], [6.205, 4.233, 10.042], [0.888, 8.255, 5.574], [6.811, 3.658, 6.005], [10.031, 6.973, 10.367], [2.28, 9.976, 10.839], [4.859, 0.7, 6.959], [0.044, 4.231, 8.865], [3.024, 7.387, 11.432], [6.132, 3.306, 12.493], [3.263, 0.778, 7.393], [5.799, 3.258, 8.849], [1.101, 1.306, 9.889], [3.914, 7.117, 8.439], [10.159, 9.804, 7.277], [4.884, 0.778, 10.264], [6.037, 6.415, 6.454], [4.265, 3.652, 8.42], [9.952, 4.187, 12.809], [5.833, 1.696, 9.32], [1.593, 3.749, 8.727], [4.071, 6.187, 11.012], [0.844, 1.93, 6.12], [7.196, 6.24, 7.613], [6.655, 10.052, 5.262], [10.175, 5.834, 5.133], [4.269, 1.768, 11.39], [10.52, 5.618, 9.659], [2.39, 1.992, 6.683], [0.713, 8.063, 10.222], [4.858, 2.359, 12.802], [7.415, 8.677, 5.656], [9.833, 6.705, 11.946], [9.744, 3.142, 9.734], [3.308, 0.793, 9.109], [9.21, 0.554, 7.789], [8.287, 7.394, 8.031], [10.337, 2.628, 13.066], [6.299, 2.237, 5.398], [8.869, 8.301, 5.012], [2.272, 8.41, 10.393], [10.222, 1.77, 7.32], [7.8, 5.204, 11.734], [5.166, 9.835, 10.718], [6.336, 4.622, 11.603], [7.6, 8.695, 7.298], [9.137, 0.602, 9.41], [2.43, 9.941, 6.923], [9.036, 5.506, 12.719], [6.378, 4.898, 18.956], [9.743, 7.335, 18.121], [6.55, 7.398, 18.25], [6.498, 8.524, 22.605], [6.348, 3.557, 17.126], [4.603, 7.385, 16.344], [3.0, 8.527, 22.607], [10.087, 10.106, 18.907], [9.978, 4.952, 19.015], [10.165, 8.978, 16.664], [1.512, 2.641, 17.687], [4.745, 6.122, 20.603], [3.021, 5.009, 18.763], [3.009, 0.154, 18.995], [4.743, 2.124, 22.179], [9.996, 6.086, 22.564], [1.247, 8.846, 20.794], [2.997, 3.272, 22.617], [1.006, 4.979, 16.974], [6.494, 0.831, 22.55], [4.668, 9.943, 17.098], [2.997, 9.961, 21.074], [1.239, 0.876, 20.594], [6.499, 9.962, 21.077], [4.743, 0.871, 20.593], [9.841, -0.07, 15.224], [9.998, 9.966, 21.08], [9.998, 8.529, 22.612], [8.22, 4.546, 17.111], [4.748, 8.844, 20.788], [8.247, 0.875, 20.598], [4.748, 7.378, 22.184], [1.163, 0.893, 18.53], [8.339, 0.763, 18.462], [1.244, 2.124, 22.184], [2.85, 3.936, 16.826], [6.492, 3.273, 22.607], [1.224, 6.428, 18.359], [8.182, 6.126, 18.486], [10.088, 3.535, 17.537], [8.25, 7.378, 22.184], [9.864, 2.181, 18.964], [6.495, 4.712, 21.083], [2.996, 4.713, 21.089], [4.729, 6.414, 18.538], [4.375, 2.644, 17.512], [1.248, 7.38, 22.189], [9.995, 0.833, 22.554], [9.739, 7.682, 15.139], [3.011, 8.938, 14.659], [4.937, 5.128, 16.757], [9.997, 4.716, 21.09], [8.25, 6.124, 20.602], [2.968, 8.911, 16.552], [1.374, -0.293, 16.914], [6.757, 2.08, 18.332], [8.248, 3.598, 20.797], [8.251, 8.847, 20.792], [3.096, 7.566, 18.527], [2.997, 6.085, 22.56], [9.181, 1.723, 16.668], [2.993, 0.831, 22.545], [1.246, 3.599, 20.802], [6.5, 6.082, 22.554], [6.501, 8.93, 16.695], [9.678, 2.21, 14.457], [4.742, 3.595, 20.792], [8.245, 2.126, 22.184], [9.994, 3.275, 22.616], [4.868, 0.892, 18.479], [7.385, 7.546, 15.543], [1.243, 6.127, 20.606], [4.304, 9.452, 12.973], [2.164, 2.977, 15.206], [8.524, 7.115, 14.934], [6.555, 0.025, 15.422], [1.489, 7.106, 14.355], [3.156, 5.629, 15.39], [4.25, 6.115, 15.965], [3.681, 3.215, 13.442], [6.362, 2.432, 15.486], [3.202, 4.881, 10.544], [6.137, 1.195, 14.923], [2.157, 0.525, 10.0], [8.284, 9.584, 17.25], [1.328, 7.68, 16.777], [1.453, 2.55, 12.976], [9.558, 1.204, 15.414], [2.413, 2.915, 13.902], [6.499, -0.312, 18.955]]}, "run_times": ["melt and quench of 2 cells with the learned potential PET-MAD, 64 runs (162 atoms): 2,825 to 5,617 s each on 4 vCPUs (AMD EPYC, Intel Xeon).", "r²SCAN relaxation, 127 runs (162 atoms): 125 to 1,172 s each on 16 vCPUs (AMD EPYC, Intel Xeon).", "HSE06 single point, 4 runs (162 atoms): 470 to 717 s each on 16 vCPUs (AMD EPYC, Intel Xeon)."]}